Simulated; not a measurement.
{"material": "amorphous SiO₂/largely crystalline HfO₂ with an oxide layer of 75% P and 25% Ge", "family": "dipole layers between amorphous silica and largely crystalline hafnia", "design": {"dopant": "P", "codopant": "Ge", "share": 25}, "added_cations_1e14_per_cm2": {"Ge": 1.81, "P": 5.44}, "method": "Learned potentials made this structure. NEP89 quenched the two films, and PET-MAD relaxed them, and then, with every mass set to 25 u, melted the middle of the stack at 5000 K, held it at 3200 K for 4.5 ps, cooled it to 1400 K in 9 ps and then to 100 K, and relaxed it. r²SCAN at 500 eV (PAW, Γ point, dipole correction) then relaxed it for up to 12 steps, towards 0.12 eV/Å. Atoms tagged 0 stayed where the potentials put them, and those tagged 2 moved as one body. The undoped stacks' and crystalline oxides' values were calculated beforehand in the DFT code, with the same PAW files. A threshold shift is the vacuum step of a blank, which is the same stack with a layer of HfO₂, less this stack's. In trials with P alone, no chain of bonds joined the silica to the hafnia in 3 of 16 cells. The shift of such a cell is that of two separate faces with the oxide between them, and not of a bonded gate stack.", "check_against_measurements": "This method missed its check: for six elements, differences between mean shifts were 0.32 V off, where 0.25 was allowed and predicting no change gives 0.44. That supports a large change's direction, and not its size. The other quantities are unchecked. No measured shift was compared for Ge. No measured shift was compared for P.", "limits": "There is no silicon channel, gate metal or fixed charge, and the layer was put at the interface by hand. The potentials have no explicit long-range electrostatics. PET-MAD's energies favour large dipoles more than r²SCAN's do, so it probably exaggerates differences between layers. The slab's free faces can set its gap. The melt's height is fixed by an assumed volume for each oxide, which the added thickness mostly repeats.", "note": "This is one small glass. Its step scatters from glass to glass by 0.6 to 1.2 V, depending on the layer, so only the mean of many is a prediction. A state's shares are as the DFT code divides it among the atoms, and another division would give other shares.", "zero_of_the_shifts": "The blank only adds HfO₂ to HfO₂, which should shift nothing, yet its vacuum step lies 0.26 ± 0.05 V from that of the stack with no layer, for an unknown cause. So the zero of these shifts is unsure by about that much, and those from the blank were mostly more negative than the measured ones. This layer's mean shift is negative from the blank and positive from the stack with no layer, so the calculation doesn't show which way it moves a threshold.", "threshold_shift_of_all_cells_V": {"mean": -0.185, "standard_error": 0.107, "cells": 119, "mean_from_the_stack_with_no_layer": 0.08}, "r2SCAN": {"vacuum_step_hafnia_less_silica_eV": -0.391, "slab_gap_eV": 3.859, "highest_filled_state_shares": {"O": 0.95, "Si": 0.0, "Hf": 0.05, "P": 0.0, "Ge": 0.0}, "lowest_empty_state_shares": {"O": 0.6, "Si": 0.09, "Hf": 0.05, "P": 0.06, "Ge": 0.2}, "threshold_shift_V": -1.133, "largest_force_left_eV_per_angstrom": 0.644, "dopants": {"Ge": {"effective_coordination_number": 3.95, "oxygen_bond_angstrom": 1.741, "share_of_its_oxygens_on_Si": 0.12, "share_of_its_oxygens_on_Hf": 0.12}, "P": {"effective_coordination_number": 3.91, "oxygen_bond_angstrom": 1.54, "share_of_its_oxygens_on_Si": 0.09, "share_of_its_oxygens_on_Hf": 0.52}}, "Si_O_Si_bridges": 46, "oxygens_on_one_Si": 4, "O_O_bonds": 0}, "structure_from_the_learned_potentials": {"cell_angstrom": [10.5, 10.5, 30.0], "elements": "O Si Si O O O Si O O O O Si O Si Si O Si Si O O O Si Si O O O O O O O O O Si O O O Si Si O O O Si O O O O Si O Si O Si O O O O Si O O Si Si O O Si Si O O Si O Si O O O Hf O O Hf O O Hf O O O Hf Hf Hf O O Hf O O Hf O O Hf O O O Hf O O O O O O Hf Hf O O O O O O O O O O O Hf Hf O O O O O O Hf Hf O O Hf O O Hf Hf Hf O O O O Hf O Hf Hf Hf O P P O O O O Ge O O O Ge O O P P P O O O P O O O O O O", "tags": "110111100111101011111011101101111001010000000011000001100111110010010000122122112221122122111222111111122111211212221221112122122211222221111221111111111111111111111111111", "positions_angstrom": [[1.63, 2.577, 9.549], [1.81, 8.079, 9.369], [0.545, 3.571, 8.848], [0.662, 2.855, 11.936], [10.341, 4.452, 9.993], [8.452, 2.494, 11.882], [4.792, 3.199, 10.798], [4.433, 6.752, 5.261], [5.133, 9.379, 5.757], [8.318, 9.702, 10.827], [4.781, 4.468, 9.711], [9.59, 5.611, 10.818], [7.878, 0.034, 13.458], [8.955, 9.348, 6.898], [4.525, 8.304, 10.51], [5.259, 4.156, 5.317], [0.221, 7.987, 11.849], [8.103, 9.327, 12.393], [2.286, 0.088, 14.184], [5.005, 1.74, 10.108], [8.421, 5.049, 11.812], [8.358, 6.497, 8.151], [1.451, 10.483, 12.818], [6.012, 3.501, 11.853], [3.337, 3.183, 11.494], [4.256, 7.725, 7.699], [8.892, 6.571, 9.687], [0.167, 6.366, 11.778], [6.817, 6.023, 8.075], [5.509, 9.587, 10.278], [9.35, 8.353, 12.652], [4.832, 6.865, 9.794], [5.809, 0.489, 9.451], [9.848, 2.943, 7.874], [9.446, 10.3, 8.112], [5.645, 1.172, 18.268], [4.066, 5.213, 5.695], [1.993, 2.349, 11.125], [5.896, 3.523, 7.728], [5.955, 1.586, 5.802], [10.474, 4.151, 5.584], [6.244, 3.152, 6.182], [1.408, 8.662, 7.935], [2.59, 8.597, 5.694], [10.284, 9.016, 5.972], [8.441, 7.936, 7.472], [7.55, 3.755, 11.351], [9.913, 1.152, 10.301], [6.064, 0.06, 6.416], [7.864, 3.404, 5.995], [1.165, 8.214, 6.402], [2.559, 4.74, 5.248], [1.379, 4.453, 7.751], [7.369, 0.941, 9.367], [2.192, 0.794, 11.595], [1.242, 4.994, 6.199], [0.971, 6.608, 6.23], [2.358, 6.542, 9.126], [9.919, 1.808, 11.805], [8.802, 0.218, 9.59], [3.043, 8.823, 10.126], [7.326, 4.082, 9.755], [9.262, 3.897, 6.659], [3.867, 6.323, 8.488], [1.356, 8.865, 12.59], [5.434, 0.229, 7.915], [4.122, 8.143, 6.1], [0.48, 8.335, 10.268], [6.134, 4.733, 8.789], [9.126, 5.378, 7.301], [7.634, 10.082, 6.258], [3.843, 5.244, 7.294], [3.738, 2.408, 19.441], [5.56, 7.698, 22.936], [5.559, 10.421, 22.742], [0.431, 2.399, 19.459], [9.06, 7.697, 22.934], [7.312, 5.211, 24.697], [0.428, 7.614, 19.248], [9.0, 3.442, 19.336], [9.062, 10.421, 22.743], [0.309, 2.77, 24.747], [9.06, 3.918, 24.324], [9.197, 5.113, 20.582], [7.34, 2.347, 19.005], [3.809, 5.212, 24.697], [9.058, 2.447, 22.934], [2.877, 9.374, 15.611], [3.809, 8.02, 24.749], [7.31, 2.77, 24.752], [9.119, 10.147, 20.747], [0.264, 1.132, 21.006], [5.933, 3.443, 19.68], [9.061, 9.167, 24.326], [0.31, 8.02, 24.749], [0.311, 10.462, 24.7], [9.078, 6.495, 19.042], [2.066, 4.942, 20.675], [2.017, 3.582, 19.12], [3.909, 3.186, 17.33], [7.332, 5.734, 21.072], [5.755, 7.046, 19.414], [0.261, 6.389, 21.055], [0.309, 5.212, 24.697], [2.061, 3.917, 24.324], [7.42, 7.691, 18.619], [2.037, 8.872, 18.959], [7.117, 6.933, 16.684], [7.31, 10.46, 24.699], [3.678, 1.225, 21.055], [7.931, 8.756, 20.2], [9.062, 5.171, 22.74], [0.326, 9.075, 20.711], [2.061, 10.42, 22.742], [5.561, 5.172, 22.741], [5.561, 2.447, 22.937], [7.801, 1.176, 20.548], [5.561, 3.918, 24.324], [7.31, 6.583, 23.224], [3.801, 3.879, 20.848], [2.036, 6.384, 19.302], [0.341, 3.847, 20.938], [2.061, 2.446, 22.934], [9.972, 0.997, 18.05], [3.81, 2.771, 24.75], [3.81, 1.331, 23.225], [5.432, 5.233, 20.56], [7.311, 8.019, 24.751], [2.059, 5.171, 22.741], [2.06, 9.167, 24.325], [2.12, 1.139, 19.079], [3.789, 6.38, 21.086], [0.309, 6.582, 23.223], [5.561, 9.168, 24.326], [0.309, 1.332, 23.224], [2.06, 7.698, 22.933], [3.81, 10.461, 24.7], [9.209, 10.269, 15.963], [10.403, 0.61, 12.837], [2.232, 10.202, 20.556], [6.415, 9.355, 17.777], [7.309, 1.332, 23.226], [3.81, 6.583, 23.223], [3.678, 7.632, 19.352], [0.822, 6.972, 17.17], [3.989, 4.671, 17.171], [2.164, 6.821, 16.526], [4.51, 7.837, 12.124], [2.156, 7.474, 15.121], [5.796, 6.611, 14.005], [7.495, 4.578, 15.047], [7.996, 0.66, 15.066], [9.703, 9.046, 18.069], [9.682, 4.001, 16.291], [4.254, 10.282, 16.773], [6.437, 5.892, 15.551], [3.838, 9.053, 20.65], [1.094, 10.016, 16.611], [5.414, 7.988, 13.384], [5.693, 0.052, 17.212], [8.35, 3.535, 15.914], [6.737, 8.473, 12.721], [4.303, 5.366, 18.476], [4.722, 8.864, 14.392], [10.2, 10.217, 17.198], [2.621, 5.292, 16.559], [8.412, 2.326, 14.841], [6.449, 0.522, 15.905], [4.99, 5.023, 16.04], [3.352, 7.654, 17.136], [7.444, 2.986, 17.033]]}, "structure_after_r2SCAN": {"cell_angstrom": [10.5, 10.5, 30.0], "elements": "O Si Si O O O Si O O O O Si O Si Si O Si Si O O O Si Si O O O O O O O O O Si O O O Si Si O O O Si O O O O Si O Si O Si O O O O Si O O Si Si O O Si Si O O Si O Si O O O Hf O O Hf O O Hf O O O Hf Hf Hf O O Hf O O Hf O O Hf O O O Hf O O O O O O Hf Hf O O O O O O O O O O O Hf Hf O O O O O O Hf Hf O O Hf O O Hf Hf Hf O O O O Hf O Hf Hf Hf O P P O O O O Ge O O O Ge O O P P P O O O P O O O O O O", "tags": "110111100111101011111011101101111001010000000011000001100111110010010000122122112221122122111222111111122111211212221221112122122211222221111221111111111111111111111111111", "positions_angstrom": [[1.63, 2.574, 9.53], [1.818, 8.071, 9.355], [0.545, 3.571, 8.848], [0.666, 2.867, 11.897], [10.354, 4.466, 9.984], [8.489, 2.519, 11.756], [4.794, 3.22, 10.789], [4.433, 6.752, 5.261], [5.133, 9.379, 5.757], [8.31, 9.489, 10.572], [4.777, 4.484, 9.692], [9.605, 5.625, 10.812], [7.798, 0.122, 12.982], [8.955, 9.348, 6.898], [4.525, 8.333, 10.456], [5.259, 4.156, 5.317], [0.237, 8.006, 11.809], [8.074, 9.258, 12.154], [2.444, 0.017, 14.102], [5.005, 1.766, 10.09], [8.421, 5.068, 11.788], [8.358, 6.497, 8.151], [1.518, 10.509, 12.799], [6.029, 3.519, 11.829], [3.337, 3.224, 11.468], [4.256, 7.725, 7.699], [8.898, 6.572, 9.678], [0.174, 6.382, 11.78], [6.817, 6.023, 8.075], [5.517, 9.615, 10.257], [9.364, 8.415, 12.576], [4.846, 6.878, 9.77], [5.817, 0.516, 9.448], [9.848, 2.943, 7.874], [9.446, 10.3, 8.112], [5.781, 1.185, 17.807], [4.066, 5.213, 5.695], [2.003, 2.37, 11.109], [5.896, 3.523, 7.728], [5.955, 1.586, 5.802], [10.474, 4.151, 5.584], [6.244, 3.152, 6.182], [1.408, 8.662, 7.935], [2.59, 8.597, 5.694], [10.284, 9.016, 5.972], [8.441, 7.936, 7.472], [7.566, 3.771, 11.313], [9.92, 1.037, 10.353], [6.064, 0.06, 6.416], [7.864, 3.404, 5.995], [1.165, 8.214, 6.402], [2.559, 4.74, 5.248], [1.379, 4.453, 7.751], [7.38, 0.959, 9.402], [2.229, 0.826, 11.563], [1.242, 4.994, 6.199], [0.971, 6.608, 6.23], [2.364, 6.532, 9.125], [9.941, 1.793, 11.811], [8.802, 0.186, 9.564], [3.052, 8.849, 10.056], [7.332, 4.092, 9.726], [9.262, 3.897, 6.659], [3.867, 6.323, 8.488], [1.366, 8.92, 12.481], [5.434, 0.229, 7.915], [4.122, 8.143, 6.1], [0.476, 8.302, 10.22], [6.134, 4.733, 8.789], [9.126, 5.378, 7.301], [7.634, 10.082, 6.258], [3.843, 5.244, 7.294], [3.88, 2.478, 18.749], [5.746, 7.742, 22.212], [5.744, 10.466, 22.019], [0.562, 2.507, 18.75], [9.245, 7.742, 22.211], [7.497, 5.256, 23.974], [0.588, 7.569, 18.49], [9.11, 3.424, 18.772], [9.248, 10.465, 22.019], [0.494, 2.815, 24.024], [9.245, 3.963, 23.6], [9.358, 5.136, 19.92], [7.48, 2.301, 18.518], [3.994, 5.257, 23.974], [9.243, 2.492, 22.211], [2.746, 9.372, 15.678], [3.994, 8.065, 24.026], [7.495, 2.814, 24.029], [9.293, 10.267, 20.004], [0.454, 1.198, 20.292], [6.122, 3.478, 19.075], [9.246, 9.212, 23.602], [0.496, 8.064, 24.025], [0.496, 10.507, 23.976], [9.271, 6.461, 18.352], [2.262, 4.988, 19.982], [2.16, 3.664, 18.41], [3.993, 3.008, 16.599], [7.511, 5.861, 20.338], [5.883, 7.052, 18.673], [0.43, 6.426, 20.326], [0.494, 5.257, 23.974], [2.246, 3.962, 23.6], [7.634, 7.71, 18.005], [2.218, 8.951, 17.924], [7.26, 6.966, 16.116], [7.495, 10.505, 23.976], [3.77, 1.258, 20.293], [8.106, 8.843, 19.537], [9.247, 5.216, 22.016], [0.503, 9.132, 19.811], [2.246, 10.465, 22.019], [5.746, 5.216, 22.018], [5.746, 2.491, 22.213], [7.863, 1.228, 20.137], [5.746, 3.963, 23.601], [7.495, 6.627, 22.5], [3.965, 3.915, 20.177], [2.252, 6.49, 18.675], [0.534, 3.884, 20.236], [2.246, 2.491, 22.211], [9.656, 0.668, 17.873], [3.995, 2.815, 24.026], [3.995, 1.376, 22.502], [5.614, 5.27, 19.874], [7.496, 8.064, 24.028], [2.244, 5.216, 22.017], [2.245, 9.212, 23.601], [2.198, 1.22, 18.299], [3.99, 6.423, 20.373], [0.494, 6.626, 22.499], [5.746, 9.213, 23.602], [0.494, 1.376, 22.501], [2.245, 7.743, 22.209], [3.995, 10.506, 23.977], [8.902, 10.318, 15.58], [10.477, 0.657, 12.883], [2.332, 10.29, 19.76], [6.702, 9.458, 17.132], [7.494, 1.377, 22.502], [3.995, 6.627, 22.5], [3.895, 7.665, 18.655], [1.07, 6.684, 16.531], [4.219, 4.484, 16.463], [2.409, 6.657, 15.837], [4.477, 7.897, 12.048], [2.287, 7.529, 14.58], [5.824, 6.458, 13.64], [8.025, 4.672, 14.723], [7.85, 0.775, 14.579], [9.662, 8.735, 17.258], [10.026, 3.612, 16.042], [4.328, 10.21, 16.556], [6.684, 5.787, 15.07], [3.888, 9.116, 19.89], [0.827, 10.224, 16.105], [5.459, 7.929, 13.251], [5.793, 0.087, 16.728], [8.646, 3.446, 15.524], [6.785, 8.369, 12.547], [4.448, 5.177, 17.785], [4.92, 8.764, 14.348], [9.951, 10.134, 16.702], [2.954, 5.166, 15.687], [8.589, 2.33, 14.363], [6.272, 0.712, 15.347], [5.4, 4.668, 15.472], [3.604, 7.425, 16.512], [7.617, 2.908, 16.531]]}, "run_times": ["melt and quench of 2 cells with the learned potential PET-MAD, 64 runs (171 atoms): 2,592 to 8,457 s each on 4 vCPUs (AMD EPYC, Intel Xeon).", "r²SCAN relaxation, 127 runs (171 atoms): 116 to 1,870 s each on 16 vCPUs (AMD EPYC, Intel Xeon).", "HSE06 single point, 4 runs (171 atoms): 499 to 594 s each on 16 vCPUs (AMD EPYC)."]}